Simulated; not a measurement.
{"formula": "Ca2Ir12Si7", "space_group": "P-6", "property": "plasma frequency and Fermi velocity", "method": {"name": "r²SCAN", "program": "The DFT code and BoltzTraP2 26.3.1", "known_error": "In our tests on 28 metals, its plasma frequencies missed the measured ones by 13% in the median and were mostly too high, most of all in the magnets Fe and FeSn, at 1.7 and 2.6 times the measured."}, "notes": ["BoltzTraP2 interpolated the bands from 234 irreducible k-points. The sums over the Fermi surface are at 300 K, without spin–orbit coupling. The plasma frequency is Drude's, unscreened. All electrons are taken to have one mean free path λ, which isn't calculated. Correlations that make electrons heavier are left out."], "structure": {"cell": {"a": 9.624, "c": 3.9}, "sites": [["Ca", "1a", 0, 0, 0], ["Ca", "1d", "1/3", "2/3", 0.5], ["Ir", "3j", 0.1019, 0.395, 0], ["Ir", "3j", 0.3936, 0.2175, 0], ["Ir", "3k", 0.054, 0.7733, 0.5], ["Ir", "3k", 0.5378, 0.1078, 0.5], ["Si", "1e", "2/3", "1/3", 0], ["Si", "3j", 0.0788, 0.6276, 0], ["Si", "3k", 0.263, 0.0445, 0.5]], "relaxed_in": "r²SCAN", "starting_structure": "a calculated one from the Alexandria database"}, "values": {"plasma_frequency_eV": 1.54, "rms_fermi_velocity_1e5_m_per_s": 2.28, "resistivity_times_mean_free_path_1e-16_ohm_m2": 52.7, "lowest_plasma_frequency_eV": 1.0, "highest_plasma_frequency_eV": 2.26, "resistivity_times_mean_free_path_along_best_axis_1e-16_ohm_m2": 24.4, "resistivity_times_mean_free_path_along_worst_axis_1e-16_ohm_m2": 125}, "ground_state": {"method": "r²SCAN", "program": "dft", "energy_above_hull_meV_per_atom": 0, "magnetic_order": "none"}, "notes_on_the_results": {"notes": ["The plasma frequency is 1.00 eV in the ab plane and 2.26 along c, with a root mean square of 1.54. On their own k-mesh, these sums have 0.26 states per eV and atom at the Fermi level.", "The resistivity times λ is 125 × 10⁻¹⁶ Ω m² in the ab plane and 24.4 along c, with a harmonic mean of 52.7."]}, "run_times": {"this_property": ["r²SCAN single point with band energies, 5 runs (21 atoms, 160 k-points): from 15 s (bands at 81 k-points) to 57 s (bands at 320 k-points) on 16 vCPUs (AMD EPYC), summing to 3.2 min.", "BoltzTraP2, band interpolation and Boltzmann transport, 3 runs (21 atoms, 7 bands): from 3 s (35 irreducible k-points) to 3 s (234 irreducible k-points) on 4 vCPUs (AMD EPYC), summing to 9 s.", "Together these used 52 vCPU-minutes."]}}